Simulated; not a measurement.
{"formula": "KTaS5", "space_group": "P2_1/c", "property": "effective masses", "method": {"name": "r²SCAN without spin–orbit coupling or phonons, as the bare bands' conductivity masses, averaged over each edge's carriers at 300 K", "program": "The DFT code and BoltzTraP2 26.3.1", "known_error": "In our tests against HSE06 with spin–orbit coupling, r²SCAN's mean masses were 8% off for the electrons of 12 semiconductors and 13% off for the holes of nine, which were mostly too light."}, "notes": ["A carrier's mass is the harmonic mean over directions.", "The distance to the next band is the least at one k-point, among the states within 0.1 eV of the edge.", "Coordinates of k are in the reciprocal axes of the conventional cell.", "The remaining notes are on the crystal's structure and ground state.", "The gap in r²SCAN is typically 20 to 30% too narrow, by our tests."], "values": {"electron_mass_mₑ": 2.5, "electron_masses_by_direction_mₑ": {"at 5° from [10−1]": 2.1, "along b": 2.6, "at 4° from [101]": 3.1}, "electron_density_of_states_mass_mₑ": 2.4, "effective_density_of_conduction_states_at_300_K_per_cm3": 9.2e+19, "conduction_bottom_at": "zone-boundary point k = (0.5, 0, 0)", "distance_to_the_next_conduction_band_eV": 0.0, "hole_mass_mₑ": 2.5, "hole_masses_by_direction_mₑ": {"along b": 1.0, "at 3° from c": 5.3, "at 3° from the normal to the bc plane": 44}, "hole_density_of_states_mass_mₑ": 5.7, "effective_density_of_valence_states_at_300_K_per_cm3": 3.4e+20, "valence_top_at": "near k = (0, 0.25, 0)", "distance_to_the_next_valence_band_eV": 0.0}, "structure": {"cell": {"a": 15.388, "b": 6.466, "c": 15.615, "beta": 120.47}, "sites": [["K", "4e", 0.1493, 0.1392, 0.0852], ["K", "4e", 0.3496, 0.6371, 0.9323], ["Ta", "4e", 0.0362, 0.0659, 0.7444], ["Ta", "4e", 0.4649, 0.5815, 0.7084], ["S", "4e", 0.0402, 0.6508, 0.3775], ["S", "4e", 0.0572, 0.5966, 0.1094], ["S", "4e", 0.1112, 0.7308, 0.7378], ["S", "4e", 0.1237, 0.1622, 0.3751], ["S", "4e", 0.2046, 0.2167, 0.8128], ["S", "4e", 0.297, 0.7385, 0.6056], ["S", "4e", 0.3754, 0.6464, 0.2496], ["S", "4e", 0.3885, 0.2471, 0.6263], ["S", "4e", 0.4453, 0.083, 0.0538], ["S", "4e", 0.4594, 0.1342, 0.3372]], "relaxed_in": "r²SCAN", "starting_structure": "a measured one from the Crystallography Open Database"}, "ground_state": {"method": "r²SCAN", "program": "dft", "energy_above_hull_meV_per_atom": 0, "magnetic_order": "none"}, "run_times": {"this_property": ["r²SCAN single point with band energies, 7 runs (56 atoms, 12 k-points): from 13 s (bands at 1 k-point) to 7.1 min (bands at 320 k-points) on 16 vCPUs (AMD EPYC), summing to 18 min.", "BoltzTraP2, band interpolation and Boltzmann transport (56 atoms, 20 bands, 423 irreducible k-points): 9 s on 4 vCPUs (AMD EPYC).", "Together these used 4.8 vCPU-hours."]}}